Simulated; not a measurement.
{"formula": "La3InO", "space_group": "Pm-3m", "property": "surface energy and work function", "of": {"face": "(1 0 0)", "terminations": ["LaIn, with La2O at 2.53 Å beneath it as cut", "La2O, with LaIn at 2.53 Å beneath it as cut"]}, "method": {"name": "r²SCAN+rVV10 on a slab", "program": "dft", "known_error": "In our r²SCAN tests, work functions were 0.2 eV too low on average and up to 0.7 (37 faces of 16 crystals), and five elements' mean surface energies within 21% of measurement; compounds' are untested."}, "notes": ["The surface stress is rough: in our test on one face of a metal, it went from 0.8 to 1.9 N/m with the mesh and the thickness.", "The cut breaks 15.6 La–In (3.58 Å), 15.6 La–La (3.58 Å) and 3.9 La–O (2.53 Å) bonds per nm², for the two new faces together.", "The slab's two sides differ, so its energy and stress are their means, and any pair of numbers is in the order of the terminations.", "The slab is bare and stoichiometric. A learned potential (PET-OMat) chose its cut and starting positions, from which r²SCAN+rVV10 relaxed it, with its middle held. A reconstruction may have been missed, and no other thickness was tried."], "structure": {"cell": {"a": 5.062}, "sites": [["La", "3c", 0, 0.5, 0.5], ["In", "1a", 0, 0, 0], ["O", "1b", 0.5, 0.5, 0.5]], "relaxed_in": "r²SCAN+rVV10", "starting_structure": "a calculated one from the Alexandria database", "slab": {"atoms": 15, "thickness_A": 15.2, "surface_cell": {"a": 5.06, "b": 5.06, "gamma": 90.0}}}, "values": {"mean_surface_energy_J_per_m2": 1.07, "work_function_eV": [2.74, 2.76], "mean_tensile_surface_stress_averaged_over_directions_N_per_m": 1.3, "outer_atoms_move_out_from_slab_middle_A": [{"La": 0.03, "In": -0.29}, {"La": 0.01, "O": 0.03}]}, "ground_state": {"method": "r²SCAN+rVV10", "program": "dft", "energy_above_hull_meV_per_atom": 0, "magnetic_order": "none"}, "run_times": {"this_property": ["The learned potential PET-OMat, first guess at the structure, which DFT may not use (5 atoms): 9 s on 4 vCPUs (AMD EPYC).", "The learned potential PET-OMat, screening and relaxations of candidate slabs, 3 runs (at most 96 atoms): from 32 s (1 face) to 64 s (7 faces) on 16 vCPUs, summing to 2.3 min.", "r²SCAN+rVV10 relaxation in a fixed cell (15 atoms, 64 k-points, cell with vacuum, 4 steps): 83 s on 4 vCPUs (Intel Xeon 6975P-C).", "r²SCAN+rVV10 single point, 4 runs: from 29 s (5 atoms, 1,573 k-points) to 1.9 min (15 atoms, 121 k-points, cell with vacuum) on 4 vCPUs, summing to 5.0 min.", "r²SCAN+rVV10 relaxation in a fixed cell, 3 runs (cell with vacuum): from 32 s (20 atoms, 36 k-points, 5 steps) to 41 s (15 atoms, 48 k-points, 5 steps) on 16 vCPUs (AMD EPYC), summing to 1.8 min.", "r²SCAN+rVV10 relaxation in a fixed cell (40 atoms, 18 k-points, cell with vacuum, 6 steps): 6 s on one H100 GPU.", "r²SCAN+rVV10 single point, 3 runs (cell with vacuum): from 22 s (20 atoms, 64 k-points) to 2.7 min (40 atoms, 40 k-points) on 16 vCPUs, summing to 3.5 min.", "r²SCAN+rVV10 single point, 3 runs: from 39 s (5 atoms, 1,472 k-points) to 3.7 min (30 atoms, 48 k-points, cell with vacuum) on 4 vCPUs, summing to 5.2 min.", "Together these used 2.8 vCPU-hours and 6 s of an H100.", "These runs were for 5 cuts of its faces together."]}}